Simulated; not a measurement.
{"formula": "Cu2MnSiS4", "space_group": "Pmn2_1", "property": "surface energy and band edges", "of": {"face": "(1 1 0)", "termination": "MnS, with CuS at 0.38 Å beneath it as cut"}, "method": {"name": "r²SCAN on a slab", "program": "dft", "known_error": "Magnets with a gap are untested, and on ten faces of other crystals ionisation energies were on average 0.8 eV too low in r²SCAN and 0.4 eV off in HSE06, and up to 1.7 and 1.1 too low."}, "notes": ["The slab was started in the crystal's magnetic order, and no other was tried at the face.", "The moments are sizes, for each element's outermost atoms, however deep those lie. Each is within a sphere whose radius is about 0.4 of its atom's shortest bond, so a change in that bond at the face changes the value by that alone.", "The cut breaks 6.6 Cu–S (2.30 to 2.32 Å) and 3.3 Mn–S (2.44 Å) bonds per nm², for the two new faces together.", "The slab's atoms weren't shaken in DFT, so any distortion that orders the orbitals at the face may have been missed. In our tests with a U on six faces whose ions have a choice of orbitals, shaking lowered two surface energies, by 12 and 23%.", "The slab is bare and stoichiometric. A learned potential (PET-OMat) chose its cut and starting positions, from which r²SCAN relaxed it, with its middle held. A reconstruction may have been missed.", "The remaining notes are on the crystal's structure and ground state.", "r²SCAN can choose the wrong magnetic order, or give one to a crystal that really has none."], "caution": "The crystal's structure or ground state is in some doubt; see the notes after the results.", "structure": {"cell": {"a": 7.49, "b": 6.38, "c": 6.16}, "sites": [["Cu", "4b", 0.2485, 0.1764, 0], ["Mn", "2a", 0, 0.3441, 0.4913], ["Si", "2a", 0, 0.6762, 0.9909], ["S", "2a", 0, 0.3569, 0.8838], ["S", "2a", 0, 0.6904, 0.3388], ["S", "4b", 0.2312, 0.8364, 0.8696]], "relaxed_in": "r²SCAN", "starting_structure": "a calculated one from the Materials Project", "slab": {"atoms": 160, "thickness_A": 24.3, "surface_cell": {"a": 11.61, "b": 11.61, "gamma": 64.1}}}, "values": {"surface_energy_J_per_m2": 0.37, "ionisation_energy_eV": 5.22, "electron_affinity_eV": 3.56, "gap_at_face_eV": 1.66, "tensile_surface_stress_averaged_over_directions_N_per_m": -0.3, "outer_atoms_move_out_from_slab_middle_A": {"S": 0.11, "Mn": -0.76}, "moment_within_spheres_of_topmost_atoms_μB": {"Mn": 4.14}, "their_moment_within_spheres_in_the_crystal_μB": {"Mn": 4.17}}, "ground_state": {"method": "r²SCAN", "program": "dft", "energy_above_hull_meV_per_atom": 0, "magnetic_order": "antiferromagnetic"}, "notes_on_the_results": {"notes": ["A calculation of the band edges in HSE06 failed.", "The remaining notes are on the crystal's structure and ground state.", "Without a U, the gap in r²SCAN of a compound with moments on an open d shell can be several times too narrow."]}, "run_times": {"this_property": ["The learned potential PET-OMat, first guess at the structure, which DFT may not use (32 atoms): 9 s on 4 vCPUs (Intel Xeon).", "The learned potential PET-OMat, screening and relaxations of candidate slabs, 5 runs: from 11 s (at most 96 atoms) to 8.2 min (at most 197 atoms, 7 faces) on 16 vCPUs, summing to 18 min.", "r²SCAN relaxation in a fixed cell, 6 runs (spin-polarised, cell with vacuum): from 55 s (64 atoms, 4 k-points, 5 steps) to 8.8 min (192 atoms, 2 k-points, 5 steps) on 16 vCPUs (AMD EPYC), summing to 21 min.", "r²SCAN single point, 12 runs (spin-polarised): from 25 s (32 atoms, 20 k-points) to 6.0 min (192 atoms, 4 k-points, cell with vacuum) on 16 vCPUs (AMD EPYC), summing to 24 min.", "r²SCAN single point with band energies, 4 runs (spin-polarised): from 16 s (32 atoms, 16 k-points, bands at 1 k-point) to 26 min (192 atoms, 4 k-points, bands at 14 k-points, cell with vacuum) on 16 vCPUs (AMD EPYC), summing to 47 min.", "HSE06 single point (32 atoms, 16 k-points, spin-polarised): 48 s on 32 vCPUs (AMD EPYC).", "HSE06 single point, 2 runs (spin-polarised, cell with vacuum): 16 min (128 atoms, 1 k-point) and 68 min (64 atoms, 4 k-points) on 32 vCPUs (AMD EPYC).", "HSE06 single point, out of memory (96 atoms, 4 k-points, spin-polarised, cell with vacuum): 16 s on 16 vCPUs (AMD EPYC).", "Together these used 74 vCPU-hours.", "These runs were for 3 cuts of its faces together."]}}